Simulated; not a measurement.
{"formula": "ScRhIn4Ga", "space_group": "P4/mmm", "property": "electric field gradients and quadrupole couplings", "method": {"name": "r²SCAN", "program": "dft", "known_error": "In our tests on 74 crystals, 83 quadrupole couplings of various elements lay typically 10% from the measured ones, and within 25% four times in five, though small ones can be far off."}, "notes": ["The gradients are for atoms at rest. Vzz is the tensor's principal value of largest size. A coupling is the size of eQVzz/h, for the isotope's tabulated quadrupole moment Q (Stone, IAEA, INDC(NDS)-0833, 2021).", "Spin–orbit coupling is left out, which can move the gradients at and beside In. In our tests it moved some heavy elements' by next to nothing, and Bi's in Bi₂Se₃ by over half."], "caution": "Some of these results are doubtful; see the notes after them.", "values": {"sites": {"Sc": {"Vzz_1e21_V_per_m2": -1.11, "asymmetry": 0.0, "isotope": "45Sc", "quadrupole_coupling_size_MHz": 5.88, "highest_NQR_line_MHz": 1.26}, "Rh": {"Vzz_1e21_V_per_m2": 0.96, "asymmetry": 0.0}, "In": {"Vzz_1e21_V_per_m2": 18.5, "asymmetry": 0.61, "isotope": "115In", "quadrupole_coupling_size_MHz": 346, "highest_NQR_line_MHz": 55.9}, "Ga": {"Vzz_1e21_V_per_m2": 3.04, "asymmetry": 0.0, "Vzz_axis": "along c", "isotope": "69Ga", "quadrupole_coupling_size_MHz": 12.6, "highest_NQR_line_MHz": 6.28}}}, "structure": {"cell": {"a": 4.506, "c": 7.186}, "sites": [["Sc", "1a", 0, 0, 0], ["Rh", "1b", 0, 0, 0.5], ["In", "4i", 0, 0.5, 0.2895], ["Ga", "1c", 0.5, 0.5, 0]], "relaxed_in": "r²SCAN", "starting_structure": "a calculated one from the Open Quantum Materials Database"}, "ground_state": {"method": "r²SCAN", "program": "dft", "energy_above_hull_meV_per_atom": 41, "magnetic_order": "none"}, "notes_on_the_results": {"notes": ["By Löwdin's projections, Ga's p orbital along the axis of Vzz holds 0.68 electrons, and the two across it 0.79 each on average. These counts move charge from anions to cations, so they compare only between sites with like neighbours, and to about 0.03 electron. In our tests an imbalance of under 0.2 electron followed the gradient poorly.", "At Sc, Rh and In, a coarser mesh of k-points may change the gradient by up to a quarter, or by 0.04 × 10²¹ V/m² where it is small."]}, "run_times": {"this_property": ["r²SCAN single point with electric field gradients (7 atoms, 2,592 k-points): 12 s on 16 vCPUs (AMD EPYC).", "r²SCAN single point with electric field gradients (7 atoms, 1,176 k-points): 23 s on 4 vCPUs (AMD EPYC).", "r²SCAN single point (7 atoms, 640 k-points): 18 s on 4 vCPUs (AMD EPYC).", "Together these used 5.9 vCPU-minutes."]}}